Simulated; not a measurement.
{"formula": "Y2CoIn8", "space_group": "P4/mmm", "property": "relaxed structure and formation energy", "method": {"name": "r²SCAN", "program": "dft", "known_error": "On magnetic metals in our tests, it missed measured formation enthalpies by 0.08 eV per atom and volumes by 2% on average."}, "notes": ["A learned potential took the relaxation's first steps, and DFT finished it. No distortion of lower symmetry was looked for, except any that an order of spins or orbitals brings, so the crystal may be unstable against one.", "The hull is built from a list of measured and predicted phases of these elements, in the same method. Most of those were relaxed by a learned potential and then loosely by DFT, which in a few left the potential's cell as it was.", "In our tests the cohesive energies of 22 transition metals missed by 0.4 eV per atom on average, and a compound carries its elements' errors in proportion.", "The states at the Fermi level are averaged over about 0.1 eV.", "A label such as In1 counts that element's sites, in the structure's order.", "Our list of phases has no other structure of this formula, so none was compared.", "r²SCAN puts the magnetic metals Cr, Fe and Co too low in energy beside many of their compounds, so one that has been made can seem unstable, most of all where that element is among its competing phases. In our tests, the formation energies of CoSb, Co₂P, Zr₂Co, HfCo₂, FeGe, FeSi and Cr₃Si lay about 0.1 to 0.2 eV per atom above measured ones, but those of Pt's alloys with Cr or Fe (CrPt₃, FePt, FePt₃ and Fe₃Pt) lay about as far below."], "caution": "Some of these results are doubtful; see the notes after them.", "values": {"formation_energy_eV_per_atom": -0.388, "energy_above_hull_meV_per_atom": 0, "cohesive_energy_eV_per_atom": 3.31, "band_gap_eV": 0.0, "states_at_fermi_level_per_eV_per_atom": 0.37, "unenhanced_sommerfeld_coefficient_mJ_per_K2_per_mol_of_atoms": 0.87, "density_g_per_cm3": 7.61, "volume_Å3_per_atom": 22.92, "magnetic_order": "antiferromagnetic", "kind_of_order_is_decided_in_this_method": false, "net_moment_μB_per_formula_unit": 0.0, "dimensions_of_bonding": 3, "is_polar": false, "nearest_neighbours_Å": {"Co–In": 2.7, "In–In": 2.86, "Y–In": 3.22}, "neighbours": {"Y": "12 In (4 at 3.22, 4 at 3.23 and 4 at 3.27 Å)", "Co": "8 In at 2.70 Å [cube]", "In1": "8 In (4 at 3.23 and 4 at 3.27 Å) and 4 Y at 3.27 Å [cuboctahedron]", "In2": "8 In (4 at 3.22 and 4 at 3.27 Å) and 4 Y at 3.23 Å [cuboctahedron]", "In3": "2 Co at 2.70 Å, 7 In (1 at 2.86, 2 at 3.22 and 4 at 3.23 Å) and 2 Y at 3.22 Å"}, "shortest_distances_of_other_pairs_Å": {"Y–Co": 3.71}, "lowest_mixture_of_other_formulas": [{"formula": "YCoIn5", "space_group": "P4/mmm", "share_of_atoms": 0.636, "formation_energy_eV_per_atom": -0.306, "structure_is_from": "the Materials Project"}, {"formula": "YIn3", "space_group": "Pm-3m", "share_of_atoms": 0.364, "formation_energy_eV_per_atom": -0.528, "structure_is_from": "the Materials Project"}], "energy_above_that_mixture_meV_per_atom": -2}, "measured": ["Measurements find no magnetic order, on a polycrystal (quoted by Joshi et al., arXiv:0903.1607, 2009).", "The measured Sommerfeld coefficient is 12 mJ/K² per mole of formula units, on a polycrystal (quoted by Joshi et al., arXiv:0903.1607, 2009).", "Measured: Sommerfeld coefficient 1.09 mJ/(K² mol of atoms) (on a polycrystal)."], "structure": {"cell": {"a": 4.566, "c": 12.094}, "sites": [["Y", "2g", 0, 0, 0.3066], ["Co", "1a", 0, 0, 0], ["In", "2e", 0, 0.5, 0.5], ["In", "2h", 0.5, 0.5, 0.3063], ["In", "4i", 0, 0.5, 0.1184]], "relaxed_in": "r²SCAN", "before_relaxation": {"source": "a calculated one from the Materials Project", "space_group": "P4/mmm", "cell": {"a": 4.671, "c": 11.954}, "sites": [["Y", "2g", 0, 0, 0.3061], ["Co", "1a", 0, 0, 0], ["In", "2e", 0, 0.5, 0.5], ["In", "2h", 0.5, 0.5, 0.3022], ["In", "4i", 0, 0.5, 0.1196]]}}, "notes_on_the_results": {"notes": ["The formation energy is relative to hcp Y (ferromagnetic in r²SCAN, unlike the real metal; the moments lower it by about 40 meV per atom), ferromagnetic fcc Co (lower in r²SCAN than its usual form) and tetragonal In.", "The relaxed crystal is itself among the listed phases, one from the Materials Project, and the Materials Project or the COD lists a sample in its space group.", "The magnetic order is undecided, since the lowest states are too close to rank with confidence. Only some starts reach its moments, and DFT often gives such a metal moments that the real one lacks, so this one's may not be real."]}, "run_times": {"relaxation_and_ground_state": ["r²SCAN single point, 9 runs (11 atoms): from 7 s (200 k-points, light settings) to 53 s (196 k-points, spin-polarised, light settings) on 4 vCPUs (AMD EPYC), summing to 3.7 min.", "r²SCAN single point, 6 runs (22 atoms, spin-polarised): from 21 s to 1.7 min (both of those: 108 k-points, light settings) on 16 vCPUs, summing to 5.1 min.", "r²SCAN relaxation, 2 runs (11 atoms, 144 k-points, spin-polarised, 4 steps): 47 s to 2.2 min each on 16 vCPUs (AMD EPYC).", "r²SCAN single point with band energies (22 atoms, 200 k-points, bands at 91 k-points, spin-polarised): 64 s on 16 vCPUs (AMD EPYC).", "Together these used 2.7 vCPU-hours."]}}